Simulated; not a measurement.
{"formula": "Mg2TeSe", "space_group": "I-42d", "property": "point defect", "of": {"defect": "interstitial Se"}, "method": {"name": "HSE06 supercell at one k-point, with the atoms held where r²SCAN+rVV10 left them after a search in PBEsol, and corrected for its size", "program": "VASP 6.6.1, with our DFT code for the band gap and the permittivities, and pydefect 0.10.1 for the correction", "known_error": "This sort of defect wasn't checked systematically, but donors' levels deeper than 0.1 eV were 0.3 eV from measured ones on average, and anion vacancies' 0.5 eV."}, "notes": ["Charges from +2 to −2 were calculated, in a supercell of 48 atoms whose images lie 11.6 Å apart. There, at one mean-value k-point, away from Γ, VASP relaxed 16 defect structures with PBEsol, and then, with r²SCAN+rVV10, the best at each charge that the defect held. A relaxation stops, often at its first step in the second functional, once it is predicted to gain under 4 meV more in the first or 8 meV in the second, and that gain is counted. One that runs out of steps may have up to 50 meV left. The size correction (after Kumagai and Oba) uses a static permittivity of 7.0 to 7.1 by axis.", "Each charge's spin was chosen at a k-point that splits degenerate levels, and in PBEsol unless another came close there, so a higher one may be the true one. Only its likeliest places were calculated, so a lower one may have been missed. Only the nearest neighbours are listed, so longer bonds may be left out.", "The remaining notes are on the crystal's structure and ground state.", "The gap in r²SCAN+rVV10 is typically 20 to 30% too narrow, by our tests.", "With spin–orbit coupling a gap in r²SCAN+rVV10 is usually too narrow, so it needn't be nearer the real one than the gap without."], "caution": "Some of these results are doubtful; see the notes after them.", "structure": {"cell": {"a": 6.189, "c": 12.314}, "sites": [["Mg", "8d", 0.2773, 0.25, 0.125], ["Te", "4a", 0, 0, 0], ["Se", "4b", 0, 0, 0.5]], "relaxed_in": "r²SCAN+rVV10", "starting_structure": "a calculated one from the Alexandria database"}, "values": {"host_band_gap_eV": 3.27, "stable_charges": [1, 0, -2], "transition_levels": [{"charges": "+1/0", "above_valence_band_eV": 0.56, "below_conduction_band_eV": 2.71}, {"charges": "0/-2", "above_valence_band_eV": 2.63, "below_conduction_band_eV": 0.64}]}, "ground_state": {"method": "r²SCAN+rVV10", "program": "our DFT code", "energy_above_hull_meV_per_atom": 22, "magnetic_order": "none"}, "notes_on_the_results": {"notes": ["VASP then ran HSE06 on six of the defect's structures and on the perfect cell, with the atoms held. Those are the states that were stable in r²SCAN or might become so, and the hybrid hasn't tested any other charge. The valence-band top is the perfect cell's highest level, moved by r²SCAN's step from its k-point to the true top, and the gap of 3.3 eV is HSE06's by our DFT code. These values leave out spin–orbit coupling, which narrows the ground state's gap by 0.17 eV.", "As the Fermi level rises through the gap, the defect's charge goes from +1 to 0, then −2. (+1/0) lies 0.56 eV above the valence-band top and 2.71 eV below the conduction-band bottom. (0/−2) lies 2.63 eV above the valence-band top and 0.64 eV below the conduction-band bottom. It takes more than one electron at once (negative U), and there the charge −1 lies 0.27 eV higher.", "Counting from the valence-band top, the study from r²SCAN+rVV10's energies, in the same gap, has (+1/0) at 0.60 eV; (0/−2) at 2.56 eV.", "At a charge of −2, it has 6 Mg at 2.69 to 2.78 Å, 2 Se at 3.19 Å and 2 Te at 3.28 Å. At a charge of 0, it has 3 Mg at 2.53 to 2.76 Å and 1 Te at 2.57 Å, and one Te atom has moved 1.4 Å away from it. At a charge of +1, with one unpaired electron and 80% of the atoms' spin on two Te, it has 1 Te at 2.55 Å and 3 Mg at 2.59 to 2.76 Å, and one Te atom has moved 1.5 Å away from it.", "HSE06 often makes so wide a gap too narrow, by a few tenths of an eV or, in the widest, by over 2 eV, so levels may lie further from one edge or both than is given, and one just inside the true gap may be missed.", "The remaining notes are on the crystal's structure and ground state.", "An estimate puts this formula's other structure higher. It rests on a stored DFT result in our DFT code's r²SCAN, shifted by a fit to the scale of our DFT code's r²SCAN+rVV10. Only the shift depends on a structure that a learned potential relaxed."]}, "run_times": {"this_property": ["Our DFT code, r²SCAN single point, 2 runs (8 atoms): 7 s (36 k-points) and 9 s (144 k-points) on 4 vCPUs (AMD EPYC).", "Our DFT code, r²SCAN single point with band energies, 3 runs (8 atoms): from 10 s (36 k-points, bands at 9 k-points) to 12 s (36 k-points, bands at 49 k-points) on 4 vCPUs (AMD EPYC), summing to 33 s.", "Our DFT code, HSE06 single point with band energies (8 atoms, 3×3×3 k-mesh, bands at 2 k-points): 22 s on 16 vCPUs (AMD EPYC).", "Our DFT code, r²SCAN DFPT Γ-point phonons, permittivity and Born charges with their ground state (8 atoms, 36 k-points, further k-points of its own for the field's response): 87 s on 4 vCPUs (AMD EPYC).", "pydefect, finite-size charge corrections, 29 runs: 2 to 5 s each on 4 vCPUs (AMD EPYC), summing to 81 s.", "Its runs, timed or not, include those on the perfect crystal, and the semilocal search for the defect's structures."]}}